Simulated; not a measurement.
{"formula": "Zr2AgAl", "space_group": "I4/mmm", "property": "electric field gradients and quadrupole couplings", "method": {"name": "r²SCAN", "program": "dft", "known_error": "In our tests on 74 crystals, 83 quadrupole couplings of various elements lay typically 10% from the measured ones, and within 25% four times in five, though small ones can be far off."}, "notes": ["The gradients are for atoms at rest. Vzz is the tensor's principal value of largest size. A coupling is the size of eQVzz/h, for the isotope's tabulated quadrupole moment Q (Stone, IAEA, INDC(NDS)-0833, 2021)."], "caution": "Some of these results are doubtful; see the notes after them.", "structure": {"cell": {"a": 4.379, "c": 8.167}, "sites": [["Zr", "4d", 0, 0.5, 0.25], ["Ag", "2a", 0, 0, 0], ["Al", "2b", 0, 0, 0.5]], "relaxed_in": "r²SCAN", "starting_structure": "a calculated one from the Alexandria database"}, "values": {"sites": {"Zr": {"Vzz_1e21_V_per_m2": 1.64, "asymmetry": 0.0, "isotope": "91Zr", "quadrupole_coupling_size_MHz": 6.97, "highest_NQR_line_MHz": 2.09}, "Ag": {"Vzz_1e21_V_per_m2": 1.97, "asymmetry": 0.0}, "Al": {"Vzz_1e21_V_per_m2": -2.23, "asymmetry": 0.0, "Vzz_axis": "along c", "isotope": "27Al", "quadrupole_coupling_size_MHz": 7.89, "highest_NQR_line_MHz": 2.37}}}, "ground_state": {"method": "r²SCAN", "program": "dft", "energy_above_hull_meV_per_atom": 102, "magnetic_order": "none"}, "notes_on_the_results": {"notes": ["By Löwdin's projections, Al's p orbital along the axis of Vzz holds 0.92 electrons, and the two across it 0.86 each on average. These counts move charge from anions to cations, so they compare only between sites with like neighbours, and to about 0.03 electron. In our tests an imbalance of under 0.2 electron followed the gradient poorly.", "At Zr and Ag, a coarser mesh of k-points may change the gradient by up to a quarter, or by 0.04 × 10²¹ V/m² where it is small."]}, "run_times": {"this_property": ["r²SCAN single point with electric field gradients (4 atoms, 15,552 k-points): 14 s on 16 vCPUs (Intel Xeon).", "r²SCAN single point with electric field gradients (4 atoms, 5,488 k-points): 33 s on 4 vCPUs (Intel Xeon).", "r²SCAN single point (4 atoms, 15×15×15 k-mesh): 22 s on 4 vCPUs (Intel Xeon).", "Together these used 7.4 vCPU-minutes."]}}